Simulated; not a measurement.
{"formula": "LaTiS3", "space_group": "Pnma", "property": "Bader charges", "method": {"name": "r²SCAN, with Bader's analysis of the density", "program": "our DFT code", "known_error": "In our tests on over 100 crystals, our DFT code's and VASP's mean charges of an element differed by 0.01 e in the median, and by about 0.3 e at most, in perchlorates, where our DFT code's match a calculation with all the electrons."}, "notes": ["A Bader charge is not an oxidation state: in a salt it's usually smaller, and in an alloy it also counts how the atoms share the space.", "Our own script averages the atoms' charges, and gives any maximum of the density on a bond between two like atoms of a non-metal or metalloid to those atoms.", "The remaining notes are on the crystal's structure and ground state.", "r²SCAN can choose the wrong magnetic order, or give one to a crystal that really has none."], "caution": "The crystal's structure or ground state is in some doubt; see the notes after the results.", "values": {"mean_charges_e": {"La": 1.9, "Ti": 1.72, "S": -1.21}, "mean_basin_volumes_Å3": {"La": 19.9, "Ti": 9.7, "S": 24.1}}, "structure": {"cell": {"a": 7.988, "b": 3.814, "c": 13.363}, "sites": [["La", "4c", 0.0811, 0.25, 0.1703], ["Ti", "4c", 0.3533, 0.25, 0.9495], ["S", "4c", 0.2014, 0.25, 0.789], ["S", "4c", 0.3347, 0.25, 0.5076], ["S", "4c", 0.4742, 0.25, 0.1131]], "relaxed_in": "r²SCAN", "starting_structure": "a calculated one from the Materials Project"}, "ground_state": {"method": "r²SCAN", "program": "our DFT code", "energy_above_hull_meV_per_atom": 15, "magnetic_order": "antiferromagnetic"}, "notes_on_the_results": {"notes": ["The remaining notes are on the crystal's structure and ground state.", "In its magnetic order, a distortion shifts atoms by up to 0.10 Å, which is averaged out in the structure that is given.", "Calculated moments can open a gap as narrow as this crystal's in one that is really a metal, as r²SCAN's do in TaSe₂, though a real gap may also be wider."]}, "run_times": {"this_property": ["Our DFT code, r²SCAN single point with Bader charges (80 atoms, 72 k-points, spin-polarised): 45 min on 16 vCPUs (AMD EPYC)."]}}